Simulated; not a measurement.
{"formula": "BaZn2P2", "space_group": "Pnma", "property": "elastic stiffness", "method": {"name": "r²SCAN, from the stresses under strains of about 1% with the atoms relaxed, at 0 K", "program": "dft", "known_error": "In our tests of r²SCAN on semiconductors and insulators without moments, the bulk modulus was typically 6% from the measured one (167 crystals), and the shear modulus 4%, mostly too high (57)."}, "notes": ["The constants are the independent ones, in Voigt's notation, with x along a and y in the plane of a and b.", "The first three moduli are a polycrystal's, as Hill's means of Reuss's and Voigt's bounds, and they give the sound speeds and the Debye temperature. The hydrostatic bulk modulus is a single crystal's, in the limit of zero pressure. The minimum conductivity is Cahill's estimate of what vibrations alone would carry in the same solid fully disordered, at high temperature, and isn't the crystal's.", "An elastically stable crystal can still have unstable vibrations."], "caution": "The crystal's structure or ground state is in some doubt; see the notes after the results.", "structure": {"cell": {"a": 9.752, "b": 4.117, "c": 10.551}, "sites": [["Ba", "4c", 0.2469, 0.25, 0.1724], ["Zn", "4c", 0.0471, 0.25, 0.8828], ["Zn", "4c", 0.0996, 0.25, 0.4483], ["P", "4c", 0.3511, 0.25, 0.4587], ["P", "4c", 0.4799, 0.25, 0.8418]], "relaxed_in": "r²SCAN", "starting_structure": "a calculated one from the Open Quantum Materials Database"}, "values": {"bulk_modulus_GPa": 67.4, "shear_modulus_GPa": 41.9, "young_modulus_GPa": 104, "poisson_ratio": 0.24, "elastically_stable": true, "elastic_constants_GPa": {"C11": 103, "C12": 38.5, "C13": 43.2, "C22": 133, "C23": 39.0, "C33": 134, "C44": 39.9, "C55": 37.3, "C66": 51.9}, "density_g_per_cm3": 5.17, "hydrostatic_bulk_modulus_GPa": 67.0, "bulk_modulus_bounds_GPa": [67.0, 67.9], "shear_modulus_bounds_GPa": [41.5, 42.4], "universal_anisotropy_index": 0.13, "bulk_over_shear_modulus": 1.61, "young_moduli_along_x_y_z_GPa": [83.3, 114, 112], "linear_compressibilities_along_x_y_z_per_TPa": [6.31, 4.5, 4.12], "longitudinal_sound_speed_km_per_s": 4.88, "transverse_sound_speed_km_per_s": 2.85, "mean_sound_speed_km_per_s": 3.16, "debye_temperature_K": 340, "minimum_lattice_thermal_conductivity_W_per_m_K": 0.77}, "ground_state": {"method": "r²SCAN", "program": "dft", "energy_above_hull_meV_per_atom": 0, "magnetic_order": "none"}, "notes_on_the_results": {"notes": ["The remaining notes are on the crystal's structure and ground state.", "Only estimates put some other structures of this formula higher, so one may still be lower. They rest partly on a stored DFT result in the DFT code's r²SCAN+rVV10, shifted by a fit to the scale of the DFT code's r²SCAN, and partly on a structure that a learned potential relaxed, and DFT didn't.", "At its size, the gap in r²SCAN is typically 20 to 40% too narrow, by our tests, and can be under half the real one."]}, "run_times": {"this_property": ["r²SCAN relaxation in a fixed cell for the elastic constants, 7 runs (20 atoms, 126 k-points): from 18 s (3 steps) to 34 s (4 steps) on 16 vCPUs (AMD EPYC), summing to 3.0 min."]}}